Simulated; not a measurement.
{"formula": "Hf3Ni2Pd2As4", "space_group": "Pm", "property": "Bader charges", "method": {"name": "r²SCAN, with Bader's analysis of the density", "program": "our DFT code", "known_error": "In our tests on over 100 crystals, our DFT code's and VASP's mean charges of an element differed by 0.01 e in the median, and by about 0.3 e at most, in perchlorates, where our DFT code's match a calculation with all the electrons."}, "notes": ["Sites are numbered by element in the order of the structure's list, and are given only where an element's atoms differ by 0.05 e or more.", "A Bader charge is not an oxidation state: in a salt it's usually smaller, and in an alloy it also counts how the atoms share the space.", "Our own script averages the atoms' charges, and gives any maximum of the density on a bond between two like atoms of a non-metal or metalloid to those atoms.", "Electrons between the atoms, as in an electride, count as an atom's unless the density has a maximum there.", "The values leave out spin–orbit coupling."], "structure": {"cell": {"a": 6.506, "b": 3.825, "c": 7.513, "beta": 91.24}, "sites": [["Hf", "1a", 0, 0, 0], ["Hf", "1a", 0.4947, 0, 0.1212], ["Hf", "1b", 0.5637, 0.5, 0.4983], ["Ni", "1b", 0.187, 0.5, 0.2498], ["Ni", "1b", 0.6608, 0.5, 0.8695], ["Pd", "1a", 0.3987, 0, 0.7439], ["Pd", "1a", 0.8812, 0, 0.3825], ["As", "1a", 0.2723, 0, 0.4236], ["As", "1a", 0.7946, 0, 0.7022], ["As", "1b", 0.2745, 0.5, 0.9362], ["As", "1b", 0.7865, 0.5, 0.1749]], "relaxed_in": "r²SCAN", "starting_structure": "a calculated one from the Open Quantum Materials Database"}, "values": {"mean_charges_e": {"Hf": 1.7, "Ni": -0.18, "Pd": -0.47, "As": -0.95}, "charges_of_unlike_sites_e": {"Hf1": 1.67, "Hf2": 1.65, "Hf3": 1.78, "As1": -0.9, "As2": -0.71, "As3": -1.02, "As4": -1.18}, "mean_basin_volumes_Å3": {"Hf": 13.6, "Ni": 13.1, "Pd": 18.6, "As": 20.7}}, "ground_state": {"method": "r²SCAN", "program": "our DFT code", "energy_above_hull_meV_per_atom": 22, "magnetic_order": "none"}, "run_times": {"this_property": ["Our DFT code, r²SCAN single point with Bader charges (11 atoms, 480 k-points): 38 s on 16 vCPUs (Intel Xeon)."]}}